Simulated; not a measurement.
{"formula": "Bi2Mo2O9", "space_group": "P2_1/c", "property": "a calculation that gave no result", "of": "the optical frequencies, with the atoms that move in each", "method": {"name": "lattice dynamics at Γ, starting from the crystal as relaxed in LAK", "program": "VASP 6.6.1", "in_general": "The harmonic frequencies at the zone centre of the primitive cell are calculated in the ground state's own method and magnetic order, for a metal or an insulator. They leave out the longitudinal shift, anharmonicity and the rest of the zone, so they can't show that a crystal is stable. Against 15 or more crystals' measurements, r²SCAN's and HSE06's highest frequency was typically 2 or 3% off, more if soft. Our DFT code gives the force constants, or VASP the forces on displaced atoms, from which our own scripts take them. The scripts impose the crystal's symmetry and the acoustic sum rule, and find the modes."}, "notes": ["Its times may leave out other runs that it had begun."], "structure": {"cell": {"a": 12.015, "b": 10.956, "c": 17.065, "beta": 134.67}, "sites": [["Bi", "4e", 0.0074, 0.1236, 0.2445], ["Bi", "4e", 0.3394, 0.6219, 0.2533], ["Bi", "4e", 0.3435, 0.6224, 0.6034], ["Bi", "4e", 0.3585, 0.1205, 0.6008], ["Mo", "4e", 0.0033, 0.6262, 0.9196], ["Mo", "4e", 0.0043, 0.6265, 0.5864], ["Mo", "4e", 0.3285, 0.6211, 0.9174], ["Mo", "4e", 0.3386, 0.1331, 0.9214], ["O", "4e", 0.081, 0.2435, 0.6796], ["O", "4e", 0.0807, 0.5078, 0.8991], ["O", "4e", 0.0903, 0.0062, 0.9056], ["O", "4e", 0.095, 0.7387, 0.6918], ["O", "4e", 0.1419, 0.2022, 0.0376], ["O", "4e", 0.1484, 0.0579, 0.5993], ["O", "4e", 0.1534, 0.5643, 0.5979], ["O", "4e", 0.1651, 0.6866, 0.0554], ["O", "4e", 0.2083, 0.5107, 0.8108], ["O", "4e", 0.2179, 0.2542, 0.8983], ["O", "4e", 0.2181, 0.7398, 0.9075], ["O", "4e", 0.2269, 0.0146, 0.8234], ["O", "4e", 0.4305, 0.5458, 0.0435], ["O", "4e", 0.4425, 0.0693, 0.0559], ["O", "4e", 0.4519, 0.6898, 0.9053], ["O", "4e", 0.4613, 0.1861, 0.9076], ["O", "4e", 0.4638, 0.7354, 0.7521], ["O", "4e", 0.4725, 0.008, 0.7483]], "relaxed_in": "LAK", "starting_structure": "a measured one from the Crystallography Open Database"}, "notes_on_the_results": {"notes": ["It was stopped before it finished."]}, "run_times": {"this_calculation": ["VASP, LAK forces in one displaced cell for Γ phonons, 25 runs (104 atoms, 8 k-points): 70 min to 2.7 h each on 16 vCPUs, summing to 44 h.", "VASP, LAK forces in one displaced cell for Γ phonons, unfinished (104 atoms, 8 k-points): 4.0 h on 16 vCPUs (AMD EPYC).", "Together these used 763 vCPU-hours."]}}